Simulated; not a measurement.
{"formula": "Th(C2O4)2·4H2O", "space_group": "C2/c", "property": "Bader charges", "method": {"name": "r²SCAN+rVV10, with Bader's analysis of the density", "program": "our DFT code", "known_error": "In our tests on over 100 crystals, our DFT code's and VASP's mean charges of an element differed by 0.01 e in the median, and by about 0.3 e at most, in perchlorates, where our DFT code's match a calculation with all the electrons."}, "notes": ["Sites are numbered by element in the order of the structure's list, and are given only where an element's atoms differ by 0.05 e or more.", "A Bader charge is not an oxidation state: in a salt it's usually smaller, and in an alloy it also counts how the atoms share the space.", "Our own script averages the atoms' charges, and gives any maximum of the density on a bond between two like atoms of a non-metal or metalloid to those atoms.", "The values leave out spin–orbit coupling.", "The remaining notes are on the crystal's structure and ground state.", "The gap in r²SCAN+rVV10 is typically 20 to 30% too narrow, by our tests."], "structure": {"cell": {"a": 13.602, "b": 7.716, "c": 10.789, "beta": 117.43}, "sites": [["Th", "4e", 0, 0.2486, 0.25], ["H", "8f", 0.0918, 0.5133, 0.1133], ["H", "8f", 0.1262, 0.4021, 0.7592], ["H", "8f", 0.165, 0.156, 0.8729], ["H", "8f", 0.2261, 0.2671, 0.1267], ["C", "8f", 0.0374, 0.0649, 0.9881], ["C", "8f", 0.232, 0.3077, 0.5442], ["O", "8f", 0.0647, 0.1988, 0.061], ["O", "8f", 0.0656, 0.0229, 0.8964], ["O", "8f", 0.0826, 0.499, 0.197], ["O", "8f", 0.1339, 0.3638, 0.4844], ["O", "8f", 0.1941, 0.2411, 0.8318], ["O", "8f", 0.198, 0.1633, 0.3332]], "relaxed_in": "r²SCAN+rVV10", "starting_structure": "a calculated one from the Materials Project"}, "values": {"mean_charges_e": {"Th": 2.97, "H": 0.64, "C": 1.75, "O": -1.26}, "charges_of_unlike_sites_e": {"H1": 0.63, "H2": 0.67, "H3": 0.63, "H4": 0.62}, "mean_basin_volumes_Å3": {"Th": 16.5, "H": 1.8, "C": 5.3, "O": 16.3}}, "ground_state": {"method": "r²SCAN+rVV10", "program": "our DFT code", "energy_above_hull_meV_per_atom": 52, "magnetic_order": "none"}, "run_times": {"this_property": ["Our DFT code, r²SCAN+rVV10 single point with Bader charges (50 atoms, 100 k-points): 24 s on 16 vCPUs (AMD EPYC)."]}}